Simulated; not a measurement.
{"formula": "BeTe", "space_group": "P6_3mc", "property": "piezoelectric response", "method": {"name": "r²SCAN, from the Berry phases and stresses of strained cells, the Born charges and the vibrations at Γ, at 0 K", "program": "dft", "known_error": "In our tests of r²SCAN on three crystals like wurtzite, d₃₃ was 2 to 20% from the measured one, and a soft crystal's coefficients, or those whose electrons' and atoms' parts largely cancel, can be much further off."}, "notes": ["The coefficients are the independent ones of one domain, in Voigt's notation, with x along a and y in the plane of a and b. e is for a held strain, and d for a free crystal.", "The values leave out spin–orbit coupling.", "The remaining notes are on the crystal's structure and ground state.", "The gap in r²SCAN is typically 20 to 30% too narrow, by our tests.", "With spin–orbit coupling a gap in r²SCAN is usually too narrow, so it needn't be nearer the real one than the gap without."], "structure": {"cell": {"a": 3.987, "c": 6.582}, "sites": [["Be", "2b", "1/3", "2/3", 0], ["Te", "2b", "1/3", "2/3", 0.3736]], "relaxed_in": "r²SCAN", "starting_structure": "a calculated one from the Materials Project"}, "values": {"largest_longitudinal_e_C_per_m2": 0.37, "largest_longitudinal_d_pC_per_N": 3.0, "largest_shear_d_pC_per_N": 3.9, "size_of_hydrostatic_d_pC_per_N": 0.5, "largest_longitudinal_g_mV_m_per_N": 40.2, "largest_thickness_coupling_k2_percent": 1.3, "largest_shear_thickness_coupling_k2_percent": 1.0, "largest_clamped_film_e31f_C_per_m2": 0.21, "largest_harvesting_figure_GPa": 0.6, "e_C_per_m2": {"e15": 0.1, "e31": 0.13, "e33": -0.37}, "d_pC_per_N": {"d15": 2.8, "d31": 1.3, "d33": -3.0}, "elastic_constants_GPa": {"C11": 121, "C12": 33.7, "C13": 20.8, "C33": 140, "C44": 35.3}}, "ground_state": {"method": "r²SCAN", "program": "dft", "energy_above_hull_meV_per_atom": 6, "magnetic_order": "none"}, "notes_on_the_results": {"notes": ["The longitudinal e is largest in size along c, at −0.37 C/m². Of that, −0.69 comes from the electrons with the atoms held, and +0.32 from the atoms' shifts, which follow the vibration at 453 cm⁻¹ (93% Be, by kinetic energy).", "A plate's most nearly longitudinal thickness vibration has a coupling k² of up to 1.3%, with the plate's normal along c. Along it, the static permittivity with the cell held is 8.3, and the stiffness against stretching is 140 GPa. A shear thickness vibration's k² is up to 1.0%, with the normal along any direction 35° from c. Its motion is along (x, y, z) = (0.90, 0.00, −0.44) if the normal lies between x and z, with an e of 0.19 C/m² in size and a stiffness at zero field of 51.0 GPa. The static permittivity along that normal is 8.2.", "In a film that its substrate holds in the plane, the transverse coefficient e₃₁,f, which is the charge on its faces for a stretch in the plane, is up to 0.21 C/m² in size, with the film's normal along any direction 63° from c. With that normal, e₃₁,f is −0.21 C/m² for a stretch along (x, y, z) = (−0.45, 0.00, 0.89) if the normal lies between x and z, against +0.03 for one across that. Of the −0.21, −0.53 comes from the electrons with the atoms held, and +0.32 from the atoms' shifts, to which the vibration at 457 cm⁻¹ (93% Be, by kinetic energy) gives +0.24. The harvesting figure e₃₁,f²/ε is up to 0.6 GPa, with the normal along any direction 64° from c, where the film's relative permittivity is 8.0.", "In size, the largest longitudinal d is 3.0 pC/N, along c. The largest voltage coefficient g of a plate with electrodes on its faces, which is d over the free crystal's permittivity, both along its normal, is 40.2 mV m/N, along c. The largest shear coefficient of any cut is 3.9 pC/N in size, with the field along any direction 31° from c, and the shear in a plane that contains the field. The hydrostatic coefficient, which is the polarisation that an equal pressure on all sides gives, is 0.5 pC/N in size. For a field along the polar axis, in whichever sense gives the larger result, the least of the three principal strain coefficients is −1.3 pC/N.", "The remaining notes are on the crystal's structure and ground state.", "The crystal lies 6 meV per atom above another structure of this formula, one from the Materials Project in space group F-43m."]}, "run_times": {"this_property": ["r²SCAN DFPT Γ-point phonons, permittivity and Born charges with their ground state (4 atoms, 144 k-points, 600-point k-mesh for the density and further k-points of its own for the field's response): 31 s on 4 vCPUs (AMD EPYC).", "r²SCAN single point with Berry-phase polarisation, 5 runs (4 atoms, 196 k-points): 5 to 11 s each on 4 vCPUs (AMD EPYC), summing to 35 s.", "Together these used 4.4 vCPU-minutes."]}}